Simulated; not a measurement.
{"formula": "Am2Zr2O7", "space_group": "Fd-3m", "property": "effective masses", "method": {"name": "r²SCAN without spin–orbit coupling or phonons, as the bare bands' conductivity masses, averaged over each edge's carriers at 300 K", "program": "The DFT code and BoltzTraP2 26.3.1"}, "notes": ["The distance to the next band is the least at one k-point, among the states within 0.1 eV of the edge.", "A density-of-states mass is that of one band with both spins which would hold as many carriers.", "The moments are held in their order, which a real crystal may have lost at 300 K. Another order, even of nearly the same energy, can halve or double a heavy mass.", "In reality an actinide's 5f bands are much changed by spin–orbit coupling and by correlation, which are left out, so the figures for any edge that is made of them are only a rough guide.", "The remaining notes are on the crystal's structure and ground state.", "Nearly all the compounds of Am from which the hull is built are copies of like elements' compounds, so a missing competing phase is likelier than usual.", "A partly filled 5f shell has several states in r²SCAN, and a calculation can end in one that is up to 0.1 eV per atom above the lowest, with another gap and another ranking of the magnetic orders. In our tests against measurement, r²SCAN bound trivalent americium too weakly, by about 0.8 eV for each Am atom, and tetravalent by 0.4. So it can make americium divalent where it really isn't.", "The ground state's moments on americium are the spins alone, without the orbital moments that spin–orbit coupling brings. In trivalent americium, the usual kind, the orbital moment cancels the spin, so americium may really have no moment.", "r²SCAN puts the filled 5f levels of americium too high and the empty ones too low, so the real gap may be much wider than r²SCAN's, as it was by 1.5 to 2 eV in our tests of three dioxides.", "The ground state's two gaps alone don't show whether spin–orbit coupling has inverted the bands.", "With spin–orbit coupling a gap in r²SCAN is usually too narrow, unless the bands are inverted, so it needn't be nearer the real one than the gap without.", "r²SCAN can choose the wrong magnetic order, or give one to a crystal that really has none."], "caution": "Some of these results are doubtful; see the notes after them.", "values": {"electron_mass_mₑ": 9.8, "electron_density_of_states_mass_mₑ": 5.0, "effective_density_of_conduction_states_at_300_K_per_cm3": 2.8e+20, "conduction_bottom_at": "Γ", "distance_to_the_next_conduction_band_of_its_spin_eV": 0.04, "distance_to_the_conduction_bottom_of_the_other_spin_eV": 1.16, "hole_mass_mₑ": 5.2, "hole_density_of_states_mass_mₑ": 7.6, "effective_density_of_valence_states_at_300_K_per_cm3": 5.3e+20, "valence_top_at": "Γ", "distance_to_the_next_valence_band_of_its_spin_eV": 0.0, "distance_to_the_valence_top_of_the_other_spin_eV": 2.3}, "structure": {"origin_choice": 2, "cell": {"a": 10.66}, "sites": [["Am", "16c", 0, 0, 0], ["Zr", "16d", 0.5, 0.5, 0.5], ["O", "8a", 0.125, 0.125, 0.125], ["O", "48f", 0.4145, 0.125, 0.125]], "relaxed_in": "r²SCAN", "starting_structure": "a guess, made by putting other elements into another crystal's structure, with its cell estimated from like compounds, by learned potentials and a fit to DFT's volumes"}, "ground_state": {"method": "r²SCAN", "program": "dft", "energy_above_hull_meV_per_atom": 0, "magnetic_order": "ferromagnetic"}, "notes_on_the_results": {"notes": ["Three bands of one spin meet at the valence top, to within 5 meV.", "The gap of these bands, 0.52 eV, is well under HSE06's, 2.95, so their edges may be other states than the real ones, or have other shapes."], "on_the_method": {"known_error": "We have no test on magnets or on bands as narrow as its electrons' and holes', whose masses depend strongly on the functional, and whose real carriers often hop as small polarons."}}, "run_times": {"this_property": ["r²SCAN single point with band energies, 5 runs (22 atoms, 128 k-points, spin-polarised): from 25 s (bands at 16 k-points) to 2.5 min (bands at 320 k-points) on 16 vCPUs (Intel Xeon), summing to 7.2 min.", "BoltzTraP2, band interpolation and Boltzmann transport (22 atoms, 9 bands, 82 irreducible k-points): 7 s on 4 vCPUs (AMD EPYC).", "Together these used 1.9 vCPU-hours."]}}